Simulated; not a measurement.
{"formula": "Fe2CrSi", "space_group": "Fm-3m", "property": "band gap and magnetic moments under pressure", "method": {"name": "r²SCAN, from cells of slightly less and more volume with the shape and atoms relaxed, at 0 K", "program": "dft", "known_error": "In our tests of r²SCAN on nine mostly stiff crystals without moments, the gap's dE/d ln V was on average 1.0 eV from the measured one and its dE/dP 7 meV per GPa, though a soft crystal's error per GPa can be many times that, and those tests say nothing of a magnet's slopes."}, "notes": ["The remaining notes are on the crystal's structure and ground state.", "r²SCAN puts the magnetic metals Cr, Fe and Co too low in energy beside many of their compounds, so one that has been made can seem unstable, most of all where that element is among its competing phases.", "In an intermetallic compound, boride, carbide or silicide of a transition metal, the gap in r²SCAN can be too wide as well as too narrow.", "r²SCAN can choose the wrong magnetic order, or give one to a crystal that really has none."], "caution": "Some of these results are doubtful; see the notes after them.", "structure": {"cell": {"a": 5.558}, "sites": [["Fe", "8c", 0.25, 0.25, 0.25], ["Cr", "4a", 0, 0, 0], ["Si", "4b", 0.5, 0.5, 0.5]], "relaxed_in": "r²SCAN", "starting_structure": "a calculated one from the Materials Cloud three-dimensional crystals database, as copied in the data set Massive Atomic Diversity"}, "values": {"gap_slope_with_pressure_meV_per_GPa": -1.7, "gap_slope_with_log_volume_eV": 0.43, "least_direct_gap_slope_with_log_volume_eV": 1.44, "log_moment_slope_with_log_volume": 1.01, "hydrostatic_bulk_modulus_GPa": 258}, "ground_state": {"method": "r²SCAN", "program": "dft", "energy_above_hull_meV_per_atom": 123, "band_gap_eV": 0.35, "magnetic_order": "antiferromagnetic"}, "notes_on_the_results": {"notes": ["With 1% less and more volume (steps of 0.01 in ln V), and the shape and atoms relaxed, in the same magnetic order, the pressure changes by +2.64 and −2.52 GPa, which is a bulk modulus of 258 GPa.", "The r²SCAN gap changes by −4 meV when squeezed and by +4 meV when stretched, so dE/d ln V is 0.43 eV and dE/dP is −1.7 meV per GPa.", "The least direct gap changes by −14 meV when squeezed and by +14 meV when stretched, so its dE/d ln V is 1.44 eV and its dE/dP is −5.6 meV per GPa.", "The integral of the spin density's size, which is 0.63 μB per atom, changes by −1.00% when squeezed and by +1.03% when stretched, so d ln m/d ln V is 1.01.", "A slope of under 1 eV in the volume is within the method's error, so even its sign is unsure."]}, "run_times": {"this_property": ["r²SCAN relaxation in a fixed cell, 5 runs (8 atoms, 490 k-points, spin-polarised, 1 step): 7 to 9 s each on 16 vCPUs (AMD EPYC), summing to 40 s.", "r²SCAN single point with band energies, 3 runs (8 atoms, 490 k-points, bands at 49 k-points, spin-polarised): 11 to 18 s each on 4 vCPUs (AMD EPYC), summing to 44 s.", "Together these used 14 vCPU-minutes."]}}